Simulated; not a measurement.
{"molecule": "CHI", "what": "The cross section and rate for the ionisation of iodomethylene by electrons, with its polarisability, in the gas", "formula": "CHI", "about": "Each species is calculated as one molecule in vacuum, in its lowest form found. Molecules are chosen to fill series, and some have never been made.", "series": ["The ions of MHI, in the gas", "The ions of CIX, in the gas", "The ions of CHX, in the gas", "The ions of CHₙI, in the gas", "The ions of CH₂₋ₙIₙ, in the gas", "The ions of CHFₙI, in the gas", "The ions of CHClₙI, in the gas", "The ions of CHBrₙI, in the gas", "The ions of CHIₙ, in the gas"], "method": {"structure": "The lowest form found of the neutral, a singlet, from starts that the learned potential OrbMol-v2 proposed. It was relaxed in ωB97X-D3(BJ), in PySCF.", "cross_section": "The binary-encounter-Bethe (BEB) model of Kim and Rudd (Phys. Rev. A 50, 3954), a formula with no fitted constant, on the binding and kinetic energies of Hartree–Fock orbitals from PySCF 2.15.1. Those are in def2-TZVP. The level with the largest share (85%) of the orbital that ωB97X-D3(BJ)'s ion lacks is moved to ωB97M-V's vertical ionisation energy, as is any that lies above that, and the others keep Hartree–Fock's energies, which are often too deep. The rates depend strongly on those levels, so they're rougher than the peak. It's the total over all the ions that a collision gives, but leaves out excitation followed by autoionisation. Orbitals of like energies are listed together. Atoms beyond Ne have that basis uncontracted, and SBKJC core potentials, after Huo and Kim (Chem. Phys. Lett. 319, 576). Ionisation from those cores is left out.", "on_G₀W₀'s_levels": "The same sum, on ωB97X-D3(BJ)'s orbitals in that basis, with their binding energies from PySCF's G₀W₀ (density-fitted, by analytic continuation), and with no level moved. Each estimates a band of the photoelectron spectrum, without spin–orbit coupling, though beyond about 20 eV a real band often breaks up into satellites. Levels that DFT puts deeper than 40 eV only keep DFT's energies, and are marked so. A level's make-up is Löwdin's, in the free atoms' orbitals.", "dipole_and_polarisability": "ωB97M-V without its VV10 term, in PySCF, with all electrons in x2c-TZVPPall and diffuse functions. The polarisability is the electronic part alone, from the dipole in small static fields."}, "checks_against_measurements": ["On 13 measured peak cross sections of main-group molecules (etchants, CO2 and halides of Si, Ga, Ge and Sn), BEB on Hartree–Fock's levels is off by a mean of 1.54 Å² (20.6%), and it misses the limits that were set beforehand (20% in values, 50% in their differences, and 85% of those with the right sign). Its mean signed error is -9.8%, and its largest is 3.71 Å². Its differences between related molecules are 38% off, and 10 of the 11 that are clearly not zero have the right sign. On those 13, BEB on G₀W₀'s levels is off by 22.7%, and misses the limits too. On 7 more (alcohols, oxides of nitrogen and C2H2), which are too few to judge, the two are off by 12.5% and 20.6%, or 16.1% and 19.5% with a rough value for SiMe4.", "The rates, and the cross sections away from the peak, aren't checked.", "On 240 measured photoelectron bands up to 20 eV, of 50 small closed-shell molecules with no metal (matched in order), G₀W₀ is off by a mean of 0.24 eV (1.6%) and at most 1.0 eV, which passes the limit of 3% that was set beforehand. On 58 measured first bands of closed shells, many with heavy atoms, G₀W₀ is off by a mean of 0.15 eV (1.3%) and at most 0.5 eV, which passes the limit of 3% that was set beforehand. Radicals' aren't checked.", "On 16 measured polarisabilities (of hydrides, halides, three metallocenes and OsO4), ωB97M-V is off by a mean of 0.31 Å³ (3.6%), which passes the limit of 6% that was set beforehand, as do its trends. It had no case like this one, so this counts as unchecked."], "doubts": ["Some of these results are doubtful; see the notes after them."], "vertical_ionisation_energy_eV": {"ωB97M-V": 9.13, "PBE0-D3(BJ)": 8.95, "r²SCAN-D4": 8.83, "B2GP-PLYP-D3(BJ)": 8.92, "CCSD(T)": 8.91}, "Hartree–Fock_orbitals_[binding_eV,kinetic_eV,electrons]": [[9.5, 22.0, 2, "moved to the ionisation energy"], [11.1, 13.2, 2], [11.8, 21.6, 2], [14.7, 24.4, 2], [21.8, 25.7, 2], [27.1, 20.6, 2], [308.5, 436.5, 2]], "BEB_cross_section_Å²": {"10 eV": 0.177, "12 eV": 0.741, "15 eV": 2.06, "20 eV": 3.94, "30 eV": 6.1, "50 eV": 7.48, "70 eV": 7.49, "100 eV": 6.94, "200 eV": 5.15, "500 eV": 2.87, "1000 eV": 1.7}, "its_peak": {"eV": 59, "Å²": 7.56}, "BEB_rate_coefficient_for_Maxwellian_electrons_m³_per_s": {"kT = 2 eV": {"value": 3.8e-16, "with_the_methods'_highest_and_lowest_ionisation_energies": [3.8e-16, 4.4e-16]}, "kT = 3 eV": {"value": 2.7e-15, "with_the_methods'_highest_and_lowest_ionisation_energies": [2.7e-15, 2.9e-15]}, "kT = 5 eV": {"value": 1.5e-14, "with_the_methods'_highest_and_lowest_ionisation_energies": [1.5e-14, 1.6e-14]}, "kT = 10 eV": {"value": 6.5e-14, "with_the_methods'_highest_and_lowest_ionisation_energies": [6.5e-14, 6.7e-14]}}, "on_G₀W₀'s_levels": {"G₀W₀_levels_[binding_eV,kinetic_eV,electrons,make-up]": [[9.2, 25.9, 2, "47% I 5p, 37% C 2p"], [11.3, 14.2, 2, "84% I 5p"], [11.3, 19.8, 2, "62% I 5p, 29% C 2p"], [13.9, 23.6, 2, "41% C 2p, 36% I 5p"], [19.7, 28.5, 2, "32% C 2s, 31% I 5s"], [23.6, 18.5, 2, "56% I 5s, 25% C 2s"], [282.2, 435.8, 2, "100% C 1s", "DFT's"]], "BEB_cross_section_Å²": {"10 eV": 0.15, "12 eV": 0.717, "15 eV": 2.09, "20 eV": 4.01, "30 eV": 6.36, "50 eV": 7.81, "70 eV": 7.82, "100 eV": 7.25, "200 eV": 5.38, "500 eV": 2.99, "1000 eV": 1.77}, "its_peak": {"eV": 59, "Å²": 7.89}, "BEB_rate_coefficient_for_Maxwellian_electrons_m³_per_s": {"kT = 2 eV": 3.7e-16, "kT = 3 eV": 2.6e-15, "kT = 5 eV": 1.5e-14, "kT = 10 eV": 6.7e-14}, "agreement": "Its first level, at 9.18 eV, is within 1% of ωB97M-V's vertical ionisation energy without its spin–orbit shift. Its peak is 4% above that on Hartree–Fock's levels, and its rate at kT = 3 eV is 1% below theirs."}, "in_ωB97M-V": {"dipole_moment_D": 1.61, "mean_polarisability_Å³": 7.31}, "atoms_in_ωB97X-D3(BJ)_Å": "C 0.000 0.000 0.000; H 0.074 -1.086 0.188; I 1.696 0.780 0.802", "notes_on_the_results": {"doubts": ["The methods disagree on the spin of CHI: the triplet is lower in PBE0-D3(BJ) and r²SCAN-D4, by up to 0.25 eV. The relaxed CHI is taken as the singlet in every method.", "In the reference determinant of CCSD(T), CHI is a mixture of spins (⟨S²⟩ is 0.48, against 0.00 for a pure singlet), which makes CCSD(T) less sure."]}, "run_times": ["ωB97X-D3(BJ) relaxations of a neutral species, with its vibrations, and its single points in four functionals and with spin–orbit coupling, and its ions at that structure, its Hartree–Fock orbitals and its dipole in small fields, in PySCF (3 atoms): 130 s on 4 vCPUs (AMD EPYC).", "a repeat of a neutral's Hartree–Fock orbitals, in PySCF (3 atoms): 9 s on 16 vCPUs (AMD EPYC).", "ωB97X-D3(BJ) single points of a neutral and its cation, with the neutral's Hartree–Fock orbitals and G0W0 levels, in PySCF (3 atoms): 29 s on 4 vCPUs (Intel Xeon)."]}